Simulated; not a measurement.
{"formula": "CaFeSi3", "space_group": "I4mm", "property": "electric field gradients and quadrupole couplings", "method": {"name": "r²SCAN", "program": "dft", "known_error": "In our tests on 74 crystals, none a known magnet or with a U, 83 quadrupole couplings lay typically 10% from the measured ones, but small ones can be far off, and in four salts with nearly degenerate d orbitals Fe's Mössbauer splittings were mostly 1.6 to 3 times too large."}, "notes": ["The gradients are for atoms at rest. Vzz is the tensor's principal value of largest size. A coupling is the size of eQVzz/h, for the isotope's tabulated quadrupole moment Q (Stone, IAEA, INDC(NDS)-0833, 2021). A site's number counts its element's sites in the structure's order.", "The gradients are those of the magnetic state, whose order, uneven filling of the orbitals or slight distortion can give a site a gradient or an asymmetry that the structure's symmetry forbids. Where it makes a site's atoms differ, the largest is given. An NQR line leaves out the hyperfine field of that order, which would split it.", "The remaining notes are on the crystal's structure and ground state.", "r²SCAN puts the magnetic metals Cr, Fe and Co too low in energy beside many of their compounds, so one that has been made can seem unstable, most of all where that element is among its competing phases."], "caution": "Some of these results are doubtful; see the notes after them.", "structure": {"cell": {"a": 4.017, "c": 9.927}, "sites": [["Ca", "2a", 0, 0, 0], ["Fe", "2a", 0, 0, 0.349], ["Si", "2a", 0, 0, 0.5787], ["Si", "4b", 0, 0.5, 0.2452]], "relaxed_in": "r²SCAN", "starting_structure": "a calculated one from the Open Quantum Materials Database"}, "values": {"sites": {"Ca": {"Vzz_1e21_V_per_m2": 1.41, "asymmetry": 0.03, "Vzz_axis": "along c", "isotope": "43Ca", "quadrupole_coupling_size_MHz": 1.39, "highest_NQR_line_MHz": 0.298}, "Fe": {"Vzz_1e21_V_per_m2": -0.88, "asymmetry": 0.46}, "Si1": {"Vzz_1e21_V_per_m2": -3.43, "asymmetry": 0.02}, "Si2": {"Vzz_1e21_V_per_m2": 6.46, "asymmetry": 0.26}}}, "ground_state": {"method": "r²SCAN", "program": "dft", "energy_above_hull_meV_per_atom": 176, "magnetic_order": "antiferromagnetic", "kind_of_order_is_decided_in_this_method": false}, "notes_on_the_results": {"notes": ["At Fe, Si1 and Si2, a coarser mesh of k-points may change the gradient by up to a quarter, or by 0.04 × 10²¹ V/m² where it is small.", "The remaining notes are on the crystal's structure and ground state.", "The magnetic order is undecided, since the lowest states are too close to rank with confidence. DFT often gives a metal weak moments that the real one lacks, so this one's may not be real."]}, "run_times": {"this_property": ["r²SCAN single point with electric field gradients, 2 runs (10 atoms, spin-polarised): 78 s (2,400 k-points) and 1.7 min (1,152 k-points) on 16 vCPUs."]}}